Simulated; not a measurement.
{"formula": "Cu4FeGe2S7", "space_group": "C2", "property": "core-level binding energy in X-ray photoemission", "of": {"line": "Ge 3d5/2"}, "method": {"name": "HSE06 without the valence electrons' spin–orbit coupling, with a core electron taken out of one atom in a supercell of 56 atoms, and the valence electrons relaxed (ΔSCF)", "program": "dft", "known_error": "In our tests without moments, this calculation in HSE06 put 15 measured lines of elements past Ti too low by 0.4 to 2.8 eV, so only differences between one element's crystals should be set against measurements."}, "notes": ["The spins were started in the crystal's antiferromagnetic order.", "Counted from the valence band's top, an energy tells as much of that top as of the atom's charge, and a spectrum that is counted from the Fermi level would lie higher.", "The energies are the calculation's own, with no measured line to set their scale. In the supercell, the DFT code's search for a lower state of the electrons was off. Satellites, vibrations and surfaces are left out.", "The remaining notes are on the crystal's structure and ground state.", "r²SCAN can choose the wrong magnetic order, or give one to a crystal that really has none."], "caution": "The crystal's structure or ground state is in some doubt; see the notes after the results.", "structure": {"cell": {"a": 11.708, "b": 5.315, "c": 8.343, "beta": 98.55}, "sites": [["Cu", "4c", 0.1422, 0, 0.4335], ["Cu", "4c", 0.2118, 0.5029, 0.1429], ["Fe", "2a", 0, 0.0105, 0], ["Ge", "4c", 0.0754, 0.5195, 0.7167], ["S", "2b", 0, 0.2617, 0.5], ["S", "4c", 0.0705, 0.7556, 0.2168], ["S", "4c", 0.1445, 0.2593, 0.9229], ["S", "4c", 0.2171, 0.7508, 0.6444]], "relaxed_in": "r²SCAN", "starting_structure": "a calculated one from the Open Quantum Materials Database"}, "values": {"binding_energy_from_the_valence_band_top_eV": 30.02, "counted_from": "the valence band's top"}, "ground_state": {"method": "r²SCAN", "program": "dft", "energy_above_hull_meV_per_atom": 0, "magnetic_order": "antiferromagnetic"}, "notes_on_the_results": {"notes": ["The same calculation in plain r²SCAN gives 31.11 eV. Part of that difference is the core's own, and alike in all of the element's crystals.", "The hole leaves the supercell charged. The DFT code adds 0.18 eV for its periodic images, with the electrons' permittivity of 11.0 to 12.1 that it gives in PBEsol+U.", "The remaining notes are on the crystal's structure and ground state.", "Without a U, the gap in r²SCAN of a compound with moments on an open d shell can be several times too narrow."]}, "run_times": {"this_property": ["HSE06 single point (28 atoms, 24 k-points, spin-polarised): 3.5 min on 16 vCPUs (AMD EPYC).", "PBEsol+U DFPT permittivity and Born charges with their ground state (28 atoms, 72 k-points, 240-point k-mesh for the density and further k-points of its own for the field's response, spin-polarised): 10 min on 32 vCPUs (Intel Xeon).", "pydefect, image-charge correction: 2 s on 4 vCPUs (Intel Xeon).", "HSE06 ΔSCF core-level binding energy from a ground state and a core-hole run (56 atoms, 12 k-points, spin-polarised): 92 min on 32 vCPUs (Intel Xeon).", "r²SCAN single point (28 atoms, 24 k-points, spin-polarised): 25 s on 16 vCPUs (AMD EPYC).", "r²SCAN ΔSCF core-level binding energy from a ground state and a core-hole run (56 atoms, 12 k-points, spin-polarised): 5.6 min on 16 vCPUs (AMD EPYC).", "Together these used 57 vCPU-hours."]}}